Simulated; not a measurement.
{"formula": "ScTe", "space_group": "Fm-3m", "property": "relaxed structure and formation energy", "method": {"name": "r²SCAN+rVV10", "program": "dft"}, "notes": ["A learned potential took the relaxation's first steps, and DFT finished it. No distortion of lower symmetry was looked for, except any that an order of spins or orbitals brings, so the crystal may be unstable against one.", "The values with spin–orbit coupling rest on a further run, with no atom moved. All the others leave it out.", "The hull is built from a list of measured and predicted phases of these elements, in the same method. Most of those were relaxed by a learned potential and then loosely by DFT, which in a few left the potential's cell as it was.", "In our tests the cohesive energies of 22 transition metals missed by 0.4 eV per atom on average, and a compound carries its elements' errors in proportion.", "The states at the Fermi level are averaged over about 0.1 eV.", "The formation energy is relative to hcp Sc (ferromagnetic in r²SCAN+rVV10, unlike the real metal; the moments lower that metal by about 40 meV per Sc atom) and trigonal Te."], "structure": {"cell": {"a": 5.86}, "sites": [["Sc", "4a", 0, 0, 0], ["Te", "4b", 0.5, 0.5, 0.5]], "relaxed_in": "r²SCAN+rVV10", "before_relaxation": {"source": "a calculated one from the Alexandria database", "space_group": "Fm-3m", "cell": {"a": 5.892}, "sites": [["Sc", "4a", 0, 0, 0], ["Te", "4b", 0.5, 0.5, 0.5]]}}, "values": {"formation_energy_eV_per_atom": -1.287, "energy_above_hull_meV_per_atom": 76, "cohesive_energy_eV_per_atom": 4.65, "band_gap_eV": 0.0, "states_at_fermi_level_per_eV_per_atom": 0.73, "unenhanced_sommerfeld_coefficient_mJ_per_K2_per_mol_of_atoms": 1.71, "density_g_per_cm3": 5.7, "volume_Å3_per_atom": 25.15, "magnetic_order": "none", "formation_energy_with_spin_orbit_eV_per_atom": -1.277, "band_gap_with_spin_orbit_eV": 0.0, "states_at_fermi_level_with_spin_orbit_per_eV_per_atom": 0.73, "dimensions_of_bonding": 3, "is_polar": false, "nearest_neighbours_Å": {"Sc–Te": 2.93}, "neighbours": {"Sc": "6 Te at 2.93 Å [ScTe₆ octahedron]", "Te": "6 Sc at 2.93 Å"}, "lowest_mixture_of_other_formulas": [{"formula": "Sc7Te8", "space_group": "P-1", "share_of_atoms": 0.75, "formation_energy_eV_per_atom": -1.423, "structure_is_from": "our own calculations"}, {"formula": "Sc3Te2", "space_group": "Pnma", "share_of_atoms": 0.25, "formation_energy_eV_per_atom": -1.116, "structure_is_from": "Alexandria"}], "energy_above_that_mixture_meV_per_atom": 60}, "measured": ["Measured on ScTe (hexagonal, P63/mmc): density 5.65 g/cm³ (298 K).", "Measured on ScTe (P63/mmc): volume 24.71 Å³/atom (293 K, diffraction)."], "notes_on_the_results": {"notes": ["Through its 6 Te, Sc shares edges with 12 Sc, and corners with 6 Sc (Sc–Te–Sc 180°).", "The crystal lies 76 meV per atom above another structure of this formula, one from the Materials Project in space group P6_3/mmc. That structure has a formation energy of −1.363 eV per atom and 25.3 Å³ per atom, and is listed with 4 atoms in its primitive cell. On its own mesh of k-points, that structure's gap is zero in r²SCAN+rVV10.", "No lower state came from starting with parallel or opposed spins."], "on_the_method": {"known_error": "On compounds with a large volume per atom in our tests, it missed measured formation enthalpies by 0.06 eV per atom and volumes by 1.7% on average. Its competing phases and elements may have used any of our builds. Put on one zero, their energies agreed within 0.13 meV per atom in nine of ten, but about one magnetic run in fifty ended in another state."}}, "run_times": {"relaxation_and_ground_state": ["The learned potential PET-MAD, first guess at the structure, which DFT may not use (2 atoms): 18 s on 4 vCPUs (AMD EPYC).", "r²SCAN+rVV10 single point, 7 runs: from 4 s (2 atoms, 10×10×10 k-mesh, light settings) to 7 s (2 atoms, 6×6×6 k-mesh, spin-polarised) on 4 vCPUs, summing to 36 s.", "r²SCAN+rVV10 relaxation, 2 runs (2 atoms, 4 steps): 8 s (12×12×12 k-mesh) and 13 s (16×16×16 k-mesh) on 4 vCPUs (Intel Xeon).", "r²SCAN+rVV10 single point with band energies (2 atoms, 1,024 k-points, bands at 145 k-points): 6 s on 4 vCPUs (Intel Xeon).", "r²SCAN+rVV10 single point with density of states (2 atoms, 14×14×14 k-mesh): 12 s on 4 vCPUs (Intel Xeon).", "r²SCAN+rVV10+SOC single point with density of states (2 atoms, 14×14×14 k-mesh): 5 s on 16 vCPUs (AMD EPYC).", "Together these used 7.5 vCPU-minutes."]}}